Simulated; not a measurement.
{"formula": "CoPt3Te8", "space_group": "C2/m", "property": "relaxed structure and formation energy", "method": {"name": "r²SCAN+rVV10", "program": "our DFT code", "known_error": "On layered crystals in our tests, it missed measured formation enthalpies by 0.08 eV per atom and volumes by 1.9% on average. Its competing phases and elements may have used any of our builds. Put on one zero, their energies agreed within 0.13 meV per atom in nine of ten, but about one magnetic run in fifty ended in another state."}, "notes": ["A learned potential took the relaxation's first steps, and DFT finished it. No distortion of lower symmetry was looked for, except any that an order of spins or orbitals brings, so the crystal may be unstable against one.", "The values with spin–orbit coupling rest on a further run, with no atom moved. All the others leave it out. In our tests on six compounds, our DFT code and VASP differed by 0.01 eV per atom on average in the coupling's effect on the formation energy.", "The hull is built from a list of measured and predicted phases of these elements, in the same method. Most of those were relaxed by a learned potential and then loosely by DFT, which in a few left the potential's cell as it was.", "In our tests the cohesive energies of 22 transition metals missed by 0.4 eV per atom on average, and a compound carries its elements' errors in proportion.", "The states at the Fermi level are averaged over about 0.1 eV.", "A label such as Pt1 counts that element's sites, in the structure's order.", "The formation energy is relative to ferromagnetic fcc Co (lower in r²SCAN+rVV10 than its usual form), fcc Pt and trigonal Te.", "Our list of phases has no other structure of this formula, so none was compared."], "structure": {"cell": {"a": 10.661, "b": 7.97, "c": 8.733, "beta": 127.8}, "sites": [["Co", "2a", 0, 0, 0], ["Pt", "2b", 0, 0.5, 0], ["Pt", "4f", 0.25, 0.25, 0.5], ["Te", "4i", 0.2057, 0, 0.6659], ["Te", "4i", 0.2853, 0, 0.3204], ["Te", "8j", 0.045, 0.2395, 0.8414]], "relaxed_in": "r²SCAN+rVV10", "before_relaxation": {"source": "a guess, made by putting other elements into another crystal's structure, and relaxing or resizing it with learned potentials", "space_group": "C2/m", "cell": {"a": 10.865, "b": 7.988, "c": 8.795, "beta": 128.12}, "sites": [["Co", "2a", 0, 0, 0], ["Pt", "2b", 0, 0.5, 0], ["Pt", "4f", 0.25, 0.25, 0.5], ["Te", "4i", 0.2081, 0, 0.6668], ["Te", "4i", 0.2814, 0, 0.3176], ["Te", "8j", 0.0422, 0.2389, 0.8408]]}}, "values": {"formation_energy_eV_per_atom": -0.375, "energy_above_hull_meV_per_atom": 0, "cohesive_energy_eV_per_atom": 3.99, "band_gap_eV": 0.0, "states_at_fermi_level_per_eV_per_atom": 0.19, "unenhanced_sommerfeld_coefficient_mJ_per_K2_per_mol_of_atoms": 0.45, "density_g_per_cm3": 9.43, "volume_Å3_per_atom": 24.43, "magnetic_order": "none", "formation_energy_with_spin_orbit_eV_per_atom": -0.355, "band_gap_with_spin_orbit_eV": 0.0, "states_at_fermi_level_with_spin_orbit_per_eV_per_atom": 0.2, "dimensions_of_bonding": 2, "is_polar": false, "nearest_neighbours_Å": {"Co–Te": 2.57, "Pt–Te": 2.67}, "neighbours": {"Co": "6 Te (4 at 2.57 and 2 at 2.58 Å) [CoTe₆ octahedron, angles 84 to 96°]", "Pt1": "6 Te (2 at 2.67 and 4 at 2.70 Å) [PtTe₆ octahedron, angles 79 to 101°]", "Pt2": "6 Te (2 at 2.67 and 4 at 2.70 Å) [PtTe₆ octahedron, angles 80 to 100°]", "Te1": "3 Pt at 2.67 Å", "Te2": "1 Co at 2.58 Å and 2 Pt at 2.70 Å", "Te3": "1 Co at 2.57 Å and 2 Pt at 2.70 Å"}, "shortest_distances_of_other_pairs_Å": {"Co–Pt": 3.98, "Pt–Pt": 3.98}, "lowest_mixture_of_other_formulas": [{"formula": "CoPt2Te6", "space_group": "P-31m", "share_of_atoms": 0.75, "formation_energy_eV_per_atom": -0.358, "structure_is_by_analogy": true}, {"formula": "PtTe2", "space_group": "P-3m1", "share_of_atoms": 0.25, "formation_energy_eV_per_atom": -0.427, "structure_is_from": "the Materials Project"}], "energy_above_that_mixture_meV_per_atom": 0}, "notes_on_the_results": {"notes": ["Through its 6 Te, Co shares edges with 6 Pt. Through its 6 Te, each Pt shares edges with 2 Co and 4 Pt.", "The strongest bonds, judged by their lengths, form layers, and the shortest contact between those is Te–Te at 3.46 Å.", "The relaxed crystal is itself among the listed phases, one built by analogy with a form of NiPt₃Te₈.", "No lower state came from starting with parallel or opposed spins."]}, "run_times": {"relaxation_and_ground_state": ["The learned potential PET-OMat, first guess at the structure, which DFT may not use (12 atoms): 8 s on 4 vCPUs (AMD EPYC).", "Our DFT code, r²SCAN+rVV10 single point (12 atoms, 36 k-points, spin-polarised): 17 s on 4 vCPUs (AMD EPYC).", "Our DFT code, r²SCAN+rVV10 single point, 13 runs (light settings): from 8 s (12 atoms, 128 k-points, spin-polarised) to 48 s (24 atoms, 60 k-points, spin-polarised) on 16 vCPUs (AMD EPYC), summing to 5.5 min.", "Our DFT code, r²SCAN+rVV10 relaxation, 2 runs (12 atoms): 26 s (320 k-points, 4 steps) and 28 s (144 k-points, 7 steps) on 16 vCPUs (AMD EPYC).", "Our DFT code, r²SCAN+rVV10 single point with band energies (12 atoms, 150 k-points, bands at 227 k-points): 28 s on 16 vCPUs (AMD EPYC).", "Our DFT code, r²SCAN+rVV10 single point with density of states (12 atoms, 75 k-points, 600-point k-mesh for the density of states): 24 s on 16 vCPUs (AMD EPYC).", "Our DFT code, r²SCAN+rVV10+SOC single point with density of states (12 atoms, 75 k-points, 600-point k-mesh for the density of states): 67 s on 16 vCPUs (AMD EPYC).", "Together these used 2.3 vCPU-hours."]}}